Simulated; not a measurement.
{"formula": "Sc3PdAl3Sn2", "space_group": "P-62m", "property": "optical response and colour of a metal", "method": {"name": "r²SCAN", "program": "dft", "known_error": "In our tests on 21 metals, its reflectance near 633 nm missed the measured one by 4 percentage points in the median, but by 19 to 28 in copper, TiN and AuAl₂, and in an earlier test by 38 in VN."}, "notes": ["The spectrum is that of independent particles, without local fields or spin–orbit coupling. The free electrons' damping isn't calculated, but taken as 0.1 eV. The transitions between bands are smeared by 0.1 eV, and their lifetimes, which would smooth peaks and dips, are left out.", "A reflectance is a flat surface's at normal incidence, and the colour is that of its mirror reflection in daylight. They and ε are means over polarisations. The film is free-standing and has that mean ε, and the sunlight is AM1.5G. The sphere is far smaller than the wavelength, and a value for a range is a mean over photon energy. The dip is the lowest clear local minimum from 390 to 750 nm, and its place is only rough.", "The lowest plasmon is taken as the first energy at which ε₁ rises through zero with an ε₂ under 2, or under 5 if that zero is sharp. The strongest peak of energy loss can lie far higher. Over 8 eV ε₁ often grazes zero, so the plasmon can be many eV wide, and another zero could have counted. Its energy hasn't been tested against measurement."], "values": {"unscreened_plasma_energy_of_free_electrons_eV": 3.17, "least_unscreened_plasma_energy_over_polarisations_eV": 2.51, "polarisation_of_plasmon_and_onset": "across c", "lowest_plasmon_eV": 14.7, "interband_onset_eV": null, "reflectance_percent": {"450 nm": 44, "550 nm": 48, "633 nm": 56, "650 nm": 55}, "permittivity_at_633_nm": {"ε1": 1.8, "ε2": 24}, "dip_in_reflectance": {"wavelength_nm": 450, "reflectance_percent": 44}, "interband_ε2": {"0.5 eV": 23, "0.75 eV": 18, "1 eV": 24, "1.25 eV": 22, "1.5 eV": 24, "2 eV": 22, "3 eV": 18, "5 eV": 9.7}, "colour_CIELAB": {"L*": 76, "a*": 2, "b*": 4, "C*": 5}, "sunlight_absorbed_by_an_opaque_piece_percent": 48, "daylight_through_a_10_nm_film_percent": 24, "width_of_hyperbolic_range_eV": 0.0, "absorption_of_a_small_sphere_in_water_um2_per_um3": {"400 to 700 nm": 13, "700 to 1350 nm": 4.5}, "mean_interband_ε2_from_800_to_2500_nm": 21}, "structure": {"cell": {"a": 6.99, "c": 4.164}, "sites": [["Sc", "3f", 0.4012, 0, 0], ["Pd", "1a", 0, 0, 0], ["Al", "3g", 0.7725, 0, 0.5], ["Sn", "2d", "1/3", "2/3", 0.5]], "relaxed_in": "r²SCAN", "starting_structure": "a calculated one from the Alexandria database"}, "ground_state": {"method": "r²SCAN", "program": "dft", "energy_above_hull_meV_per_atom": 24, "magnetic_order": "none"}, "notes_on_the_results": {"notes": ["The free electrons' plasma energy is 3.17 eV (3.5 across c and 2.5 along c). The plasmon is given for light polarised across c, where the crystal conducts best. That polarisation's ε₁ first rises through zero at 0.80 eV, but with an ε₂ of 20 that is too damped to count as a plasmon. The lowest zero that is sharp, or has little loss, is the plasmon at 14.70 eV.", "Up to 8 eV, the mean ε₂ of the transitions between bands has a local peak of 24 at 1.8 eV. For light polarised across c, the ε₂ of the transitions between bands is already over 1 at 0.3 eV, the lowest energy that is looked at, so no onset is given. A clear window, in which it stays under 1 just above the plasmon, is looked for only where the plasmon lies under 5 eV.", "At 633 nm, by axis, ε is 3.1 + 26i across c and −0.79 + 21i along c.", "The absorption of a small sphere of it in water has no strong, clear peak between 0.5 and 5 eV, but rises to 54 μm² per μm³ by 5 eV. The sphere's plasmon needs ε₁ near −3.5 and a small ε₂.", "From 0.50 eV to 0.80 eV, ε₁ is negative for one polarisation and positive for another, and that is the widest of several such stretches. But to count as hyperbolic it has to be larger in size than ε₂ in both, and no such range is 0.05 eV wide. Within that stretch it comes nearest at 0.58 eV, where ε is −26 + 28i across c and 11 + 13i along c."]}, "run_times": {"this_property": ["r²SCAN single point with independent-particle optics (9 atoms, 539 k-points, 118 bands, k·p interpolation between the k-points): 75 s on 4 vCPUs (AMD EPYC)."]}}